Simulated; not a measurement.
{"formula": "LaGaGe2", "space_group": "P4/mmm", "property": "Bader charges", "method": {"name": "r²SCAN, with Bader's analysis of the density", "program": "our DFT code", "known_error": "In our tests on over 100 crystals, our DFT code's and VASP's mean charges of an element differed by 0.01 e in the median, and by about 0.3 e at most, in perchlorates, where our DFT code's match a calculation with all the electrons."}, "notes": ["A Bader charge is not an oxidation state: in a salt it's usually smaller, and in an alloy it also counts how the atoms share the space.", "Our own script averages the atoms' charges, and gives any maximum of the density on a bond between two like atoms of a non-metal or metalloid to those atoms.", "Electrons between the atoms, as in an electride, count as an atom's unless the density has a maximum there."], "structure": {"cell": {"a": 4.454, "c": 4.42}, "sites": [["La", "1a", 0, 0, 0], ["Ga", "1c", 0.5, 0.5, 0], ["Ge", "2e", 0, 0.5, 0.5]], "relaxed_in": "r²SCAN", "starting_structure": "a calculated one from the Alexandria database"}, "values": {"mean_charges_e": {"La": 1.34, "Ga": -0.19, "Ge": -0.58}, "mean_basin_volumes_Å3": {"La": 20.9, "Ga": 20.3, "Ge": 23.3}}, "ground_state": {"method": "r²SCAN", "program": "our DFT code", "energy_above_hull_meV_per_atom": 205, "magnetic_order": "none"}, "run_times": {"this_property": ["Our DFT code, r²SCAN single point with Bader charges (4 atoms, 2,420 k-points): 30 s on 4 vCPUs (Intel Xeon)."]}}